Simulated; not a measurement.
{"formula": "In2TeSe4", "space_group": "I4/m", "property": "self-trapping of a carrier as a small polaron", "of": {"carrier": "electron"}, "method": {"name": "r²SCAN+rVV10 supercell at one k-point, searched from several distortions in PBEsol, with the carrier's self-interaction avoided by taking its energy from an orbital of the distorted, neutral cell and its forces from a run with a twentieth of it, and corrected for the cell's size", "program": "VASP 6.6.1, with our DFT code for the permittivities, and pydefect 0.10.1 for the correction", "known_error": "In 34 cases in oxides and halides, of which only three were free holes, it agreed with measurement on whether a carrier traps itself."}, "notes": ["A starting distortion around a single atom was calculated for In and Te, and for no other element.", "The values leave out spin–orbit coupling.", "The remaining notes are on the crystal's structure and ground state.", "The gap in r²SCAN+rVV10 is typically 20 to 30% too narrow, by our tests."], "structure": {"cell": {"a": 7.566, "c": 6.965}, "sites": [["In", "4d", 0, 0.5, 0.25], ["Te", "2a", 0, 0, 0], ["Se", "8h", 0.1891, 0.3236, 0]], "relaxed_in": "r²SCAN+rVV10", "starting_structure": "a calculated one from the Alexandria database"}, "values": {"trapping_energy_eV": 0.0}, "ground_state": {"method": "r²SCAN+rVV10", "program": "our DFT code", "energy_above_hull_meV_per_atom": 0, "magnetic_order": "none"}, "notes_on_the_results": {"notes": ["The supercell has 56 atoms, and its images lie 12.8 Å apart. In that cell, at one mean-value k-point, away from Γ, VASP relaxed three starting distortions with PBEsol, and then with r²SCAN+rVV10 the lowest that stayed localised and the likeliest that didn't. In r²SCAN+rVV10, at that k-point, the undistorted cell's lowest empty orbital is 48% on Se, 44% on In and 8% on Te, counting only what lies within spheres about the atoms, which would miss much of it if it is s-like. The electron's level is the energy of the lowest empty orbital of the distorted, neutral cell.", "A localised electron is only metastable, and costs 0.15 eV more than a free one at the conduction-band bottom. So the trapping energy is given as 0. Its level lies 0.56 eV below that edge, and the distortion costs 0.71 eV.", "44% of its orbital is on one Te, with 39% in all on two Se nearby. The Te's 4 bonds to Se, of 2.83 Å, change by between −0.02 and +0.39 Å.", "These energies already include pydefect's correction for the cell's small size, mostly for the ions' polarisation beyond it. It lowers the electron's energy by 0.08 eV and deepens its level by 0.18 eV, but those parts depend on the supercell, and only the totals belong to the crystal. The correction uses a high-frequency permittivity of 7.2 to 10.0 by axis, and a static permittivity of 10 to 23 by axis."]}, "run_times": {"this_property": ["Our DFT code, r²SCAN single point, 2 runs (7 atoms): 5 s (45 k-points) and 33 s (192 k-points) on 4 vCPUs (Intel Xeon Platinum 8488C).", "Our DFT code, r²SCAN single point with band energies, 4 runs (7 atoms, 45 k-points): from 5 s (bands at 43 k-points) to 15 s (bands at 57 k-points) on 4 vCPUs, summing to 40 s.", "Our DFT code, r²SCAN DFPT Γ-point phonons, permittivity and Born charges with their ground state (7 atoms, 72 k-points, 6×6×6 k-mesh for the density and further k-points of its own for the field's response): 3.3 min on 4 vCPUs (Intel Xeon Platinum 8375C).", "pydefect, finite-size charge corrections, 3 runs: 3 to 5 s each on 4 vCPUs (AMD EPYC), summing to 11 s."]}}